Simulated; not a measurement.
{"formula": "Cs2NaErBr6", "space_group": "Fm-3m", "property": "refractive index and optical absorption", "method": {"name": "r²SCAN+rVV10 by independent particles, moved to HSE06's gap, without excitons, local fields, phonons or spin–orbit coupling", "program": "our DFT code", "known_error": "We have no test with 4f electrons held in the core, and in our tests on 54 other crystals with direct gaps over 1.2 eV, it missed the refractive index measured below the gap by 3% on average."}, "notes": ["The 4f electrons of Er are held in the core, so every transition from or to them is missing, and the real crystal can absorb light below these onsets.", "The onsets rest on HSE06's gap, which is too narrow in such halides, and leave out excitons, which lower a real edge and so take back part of that error. In our tests on five, that gap lay from 1.5 eV under the measured edge of absorption to 0.3 above it.", "The remaining notes are on the crystal's structure and ground state.", "Er is calculated as trivalent, with its 4f electrons held in the core, so their moment and levels are left out. Its PAW file is pslibrary's, regenerated with an added f projector that was set by agreement with VASP.", "The gap in r²SCAN+rVV10 is usually too narrow, but the 4f levels that are left out, above all Pr's and Tb's, can really lie inside a wide gap, and make the real one narrower still."], "structure": {"cell": {"a": 11.16}, "sites": [["Cs", "8c", 0.25, 0.25, 0.25], ["Na", "4a", 0, 0, 0], ["Er", "4b", 0.5, 0.5, 0.5], ["Br", "24e", 0.2545, 0, 0]], "relaxed_in": "r²SCAN+rVV10", "starting_structure": "a calculated one from the Open Quantum Materials Database"}, "values": {"refractive_index_at_long_wavelengths": 1.76, "electronic_permittivity": 3.1, "refractive_index_at_589_nm": 1.79, "abbe_number": 34, "onset_of_direct_absorption_at_1_per_μm_eV": 5.81, "onset_above_band_gap_eV": 0.19, "onset_of_direct_absorption_at_10_per_μm_eV": 5.98, "direct_absorption_at_589_nm_per_μm": 0, "efficiency_of_an_ideal_solar_cell_0.5_μm_thick_by_direct_absorption_percent": 0.0}, "ground_state": {"method": "r²SCAN+rVV10", "program": "our DFT code", "energy_above_hull_meV_per_atom": 0, "magnetic_order_without_4f_moments": "none"}, "notes_on_the_results": {"notes": ["Every transition is moved up by 0.73 eV, which makes the least direct gap 5.63 eV, as in HSE06. That is also its band gap.", "The transition across r²SCAN+rVV10's least direct gap, at Γ, is forbidden or nearly so: its Kane energy 2|p|²/m is under 0.01 eV. The first transition at that point whose mean Kane energy is 1 eV or more lies 0.25 eV higher.", "Up to 13 eV, the mean ε₂, smoothed by 0.1 eV, has peaks of 4.6 at 6.3 eV, 4.8 at 8.8 eV, 4.9 at 9.5 eV and 2.9 at 11.9 eV."]}, "run_times": {"this_property": ["Our DFT code, HSE06 single point with band energies (10 atoms, 16 k-points, bands at 2 k-points): 32 s on 16 vCPUs (Intel Xeon).", "Our DFT code, r²SCAN+rVV10 single point with independent-particle optics (10 atoms, 4×4×4 k-mesh, 105 bands, k·p interpolation between the k-points): 56 s on 4 vCPUs (Intel Xeon).", "Our DFT code, r²SCAN+rVV10 single point with independent-particle optics (10 atoms, 4×4×4 k-mesh, 1 k-point for the optics, 38 empty bands): 36 s on 4 vCPUs (Intel Xeon).", "Together these used 15 vCPU-minutes."]}}